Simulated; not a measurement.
{"formula": "YScO2(O2)", "space_group": "Cm", "property": "point defect", "of": {"defect": "N on O's site", "site": ["O", "2a", 0.7762, 0, 0.6639]}, "method": {"name": "HSE06 supercell at one k-point, with the atoms held where r²SCAN left them after a search in PBEsol, and corrected for its size", "program": "VASP 6.6.1, with our DFT code for the band gap and the permittivities, and pydefect 0.10.1 for the correction"}, "notes": ["Each charge's spin was chosen at a k-point that splits degenerate levels, and in PBEsol unless another came close there, so a higher one may be the true one. Only the nearest neighbours are listed, so longer bonds may be left out.", "The remaining notes are on the crystal's structure and ground state.", "The gap in r²SCAN is typically 20 to 30% too narrow, by our tests."], "caution": "Some of these results are doubtful; see the notes after them.", "values": {"host_band_gap_eV": 5.45, "stable_charges": [1, 0, -1], "transition_levels": [{"charges": "+1/0", "above_valence_band_eV": 2.08, "below_conduction_band_eV": 3.37}, {"charges": "0/-1", "above_valence_band_eV": 2.54, "below_conduction_band_eV": 2.91}]}, "structure": {"cell": {"a": 6.687, "b": 3.558, "c": 5.945, "beta": 96.06}, "sites": [["Y", "2a", 0, 0, 0], ["Sc", "2a", 0.3608, 0, 0.4551], ["O", "2a", 0.038, 0, 0.3874], ["O", "2a", 0.3278, 0, 0.0969], ["O", "2a", 0.5855, 0, 0.7637], ["O", "2a", 0.7762, 0, 0.6639]], "relaxed_in": "r²SCAN", "starting_structure": "a calculated one from the Alexandria database"}, "ground_state": {"method": "r²SCAN", "program": "our DFT code", "energy_above_hull_meV_per_atom": 76, "magnetic_order": "none"}, "notes_on_the_results": {"notes": ["Charges from +1 to −1 were calculated, in a supercell of 78 atoms whose images lie 9.8 Å apart. There, at one mean-value k-point, away from Γ, VASP relaxed twelve defect structures with PBEsol, and then, with r²SCAN, the best at each charge that the defect held. A relaxation stops, often at its first step in the second functional, once it is predicted to gain under 4 meV more in the first or 8 meV in the second, and that gain is counted. One that runs out of steps may have up to 50 meV left. The size correction (after Kumagai and Oba) uses a static permittivity of 11.9 to 13.9 by axis. Of three sites it is on the one that is lowest at a charge of −1, by 0.13 and 1.71 eV in PBEsol. Its other charges were started only there, and on another site its levels may differ. Of the four sites that O has, only three were calculated.", "VASP then ran HSE06 on three of the defect's structures and on the perfect cell, with the atoms held. Those are the states that were stable in r²SCAN or might become so, and the hybrid hasn't tested any other charge. The valence-band top is the perfect cell's highest level, moved by r²SCAN's step from its k-point to the true top, and the gap of 5.4 eV is HSE06's by our DFT code.", "As the Fermi level rises through the gap, the defect's charge goes from +1 to 0, then −1. (+1/0) lies 2.08 eV above the valence-band top and 3.37 eV below the conduction-band bottom. (0/−1) lies 2.54 eV above the valence-band top and 2.91 eV below the conduction-band bottom.", "Counting from the valence-band top, the study from r²SCAN's energies, in the same gap, has (+1/0) at 2.03 eV; (0/−1) at 2.49 eV.", "At a charge of −1, it has 1 O at 1.48 Å, where O had 1 O at 1.46 Å. At a charge of 0, with one unpaired electron and 61% of the atoms' spin on one N, it has 1 O at 1.37 Å, where O had 1 O at 1.46 Å. At a charge of +1, with two unpaired electrons and 85% of the atoms' spin on one N and one O, it has 1 O at 1.27 Å, where O had 1 O at 1.46 Å.", "At a charge of +1, HSE06 leaves a force of 1.1 eV/Å, net of any in the perfect cell, on an atom, so that state might gain up to some tenths of an eV by relaxing.", "HSE06 often makes so wide a gap too narrow, by a few tenths of an eV or, in the widest, by over 2 eV, so levels may lie further from one edge or both than is given, and one just inside the true gap may be missed."], "on_the_method": {"known_error": "Only two deep acceptors' levels were checked, which were 0.06 and 0.13 eV deeper than measured."}}, "run_times": {"this_property": ["Our DFT code, r²SCAN single point (6 atoms, 128 k-points): 7 s on 4 vCPUs (Intel Xeon 6975P-C).", "Our DFT code, HSE06 single point with band energies (6 atoms, 100 k-points, bands at 5 k-points): 29 s on 16 vCPUs (AMD EPYC).", "Our DFT code, r²SCAN single point with band energies (6 atoms, 288 k-points, bands at 4 k-points): 7 s on 4 vCPUs (AMD EPYC).", "Our DFT code, r²SCAN DFPT Γ-point phonons, permittivity and Born charges with their ground state (6 atoms, 128 k-points, further k-points of its own for the field's response): 10 s on 16 vCPUs (AMD EPYC).", "pydefect, finite-size charge corrections, 13 runs: 2 to 3 s each on 4 vCPUs, summing to 29 s.", "Its runs, timed or not, include those on the perfect crystal, and the semilocal search for the defect's structures."]}}